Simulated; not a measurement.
{"formula": "MnFe7(PO4)8", "space_group": "Pm", "property": "relaxed structure and formation energy", "method": {"name": "r²SCAN+U (U = 1.7 eV on Mn and 2.5 eV on Fe)", "program": "dft", "known_error": "On oxides and halides with a U in our tests, it missed measured formation enthalpies by 0.03 eV per atom and volumes by 1% on average. Its competing phases and elements may have used any of our builds. Put on one zero, their energies agreed within 0.13 meV per atom in nine of ten, but about one magnetic run in fifty ended in another state."}, "notes": ["A learned potential took the relaxation's first steps, and DFT finished it. No distortion of lower symmetry was looked for, except any that an order of spins or orbitals brings, so the crystal may be unstable against one.", "The hull is built from a list of measured and predicted phases of these elements, in the same method. Most of those were relaxed by a learned potential and then loosely by DFT, which in a few left the potential's cell as it was.", "The energies of the metals with a U, and of O₂, F₂ and Cl₂, each have a shift that is fitted to measured formation enthalpies.", "A label such as Fe1 counts that element's sites, in the structure's order.", "The formation energy is relative to Mn's fitted energy, Fe's fitted energy, black P (measured enthalpies usually start from red P or else from white P, which lies higher) and O₂'s fitted energy.", "Our list of phases has no other structure of this formula, so none was compared.", "The relaxed crystal is itself among the listed phases, one from the Materials Project.", "In our tests on oxides, the gap in r²SCAN with a U missed measured ones by 0.5 eV on average, and was about as often too wide as too narrow.", "r²SCAN+U can choose the wrong magnetic order, or give one to a crystal that really has none."], "caution": "Some of these results are doubtful; see the notes after them.", "structure": {"cell": {"a": 4.804, "b": 11.655, "c": 9.825, "beta": 90.26}, "sites": [["Mn", "1a", 0.0163, 0, -0.0012], ["Fe", "1a", 0.4, 0, 0.507], ["Fe", "1b", 0.3979, 0.5, 0.5079], ["Fe", "1b", 0.9909, 0.5, 0.0088], ["Fe", "2c", 0.494, 0.2501, 0.0575], ["Fe", "2c", 0.8993, 0.2508, 0.5561], ["P", "1a", 0.5429, 0, 0.1827], ["P", "1a", 0.8509, 0, 0.6882], ["P", "1b", 0.5446, 0.5, 0.189], ["P", "1b", 0.8463, 0.5, 0.6879], ["P", "2c", 0.0434, 0.2521, 0.876], ["P", "2c", 0.3447, 0.2497, 0.3761], ["O", "1a", 0.1615, 0, 0.6646], ["O", "1a", 0.2266, 0, 0.1579], ["O", "1a", 0.5925, 0, 0.3354], ["O", "1a", 0.79, 0, 0.8405], ["O", "1b", 0.1567, 0.5, 0.6632], ["O", "1b", 0.2336, 0.5, 0.1645], ["O", "1b", 0.607, 0.5, 0.3402], ["O", "1b", 0.7848, 0.5, 0.8389], ["O", "2c", 0.1056, 0.2519, 0.725], ["O", "2c", 0.1914, 0.3537, 0.9513], ["O", "2c", 0.1939, 0.1497, 0.9492], ["O", "2c", 0.1984, 0.1476, 0.4514], ["O", "2c", 0.1987, 0.3521, 0.4509], ["O", "2c", 0.2815, 0.2502, 0.2251], ["O", "2c", 0.6855, 0.1035, 0.1118], ["O", "2c", 0.6557, 0.2494, 0.4011], ["O", "2c", 0.6916, 0.3978, 0.1145], ["O", "2c", 0.7333, 0.2514, 0.9006], ["O", "2c", 0.6986, 0.3978, 0.6131], ["O", "2c", 0.7018, 0.102, 0.6142]], "relaxed_in": "r²SCAN+U (U = 1.7 eV on Mn and 2.5 eV on Fe)", "before_relaxation": {"source": "a calculated one from the Materials Project", "space_group": "Pm", "cell": {"a": 4.89, "b": 11.913, "c": 9.936, "beta": 90.23}, "sites": [["Mn", "1a", 0, 0, 0], ["Fe", "1a", 0.408, 0, 0.5089], ["Fe", "1b", 0.4073, 0.5, 0.5091], ["Fe", "1b", 0.9692, 0.5, 0.0096], ["Fe", "2c", 0.4726, 0.2491, 0.0567], ["Fe", "2c", 0.908, 0.2505, 0.5549], ["P", "1a", 0.5195, 0, 0.1821], ["P", "1a", 0.8598, 0, 0.6864], ["P", "1b", 0.5207, 0.5, 0.1858], ["P", "1b", 0.8577, 0.5, 0.6853], ["P", "2c", 0.0195, 0.2519, 0.8787], ["P", "2c", 0.3555, 0.25, 0.3787], ["O", "1a", 0.169, 0, 0.6651], ["O", "1a", 0.2053, 0, 0.1624], ["O", "1a", 0.5797, 0, 0.3339], ["O", "1a", 0.79, 0, 0.8372], ["O", "1b", 0.1667, 0.5, 0.6633], ["O", "1b", 0.2114, 0.5, 0.1638], ["O", "1b", 0.5896, 0.5, 0.3362], ["O", "1b", 0.7885, 0.5, 0.8352], ["O", "2c", 0.0889, 0.2508, 0.7287], ["O", "2c", 0.1653, 0.352, 0.9535], ["O", "2c", 0.1677, 0.1516, 0.9536], ["O", "2c", 0.2116, 0.1492, 0.454], ["O", "2c", 0.2122, 0.3507, 0.4542], ["O", "2c", 0.285, 0.2512, 0.2288], ["O", "2c", 0.6571, 0.1022, 0.1104], ["O", "2c", 0.665, 0.2494, 0.4011], ["O", "2c", 0.6652, 0.3992, 0.1112], ["O", "2c", 0.7111, 0.2508, 0.9008], ["O", "2c", 0.7128, 0.3993, 0.6101], ["O", "2c", 0.7135, 0.1006, 0.6123]]}}, "values": {"formation_energy_eV_per_atom": -2.21, "energy_above_hull_meV_per_atom": 5, "band_gap_eV": 1.85, "density_g_per_cm3": 3.64, "volume_Å3_per_atom": 11.46, "magnetic_order": "ferrimagnetic", "kind_of_order_is_decided_in_this_method": false, "net_moment_μB_per_formula_unit": 1.0, "dimensions_of_bonding": 3, "is_polar": true, "nearest_neighbours_Å": {"P–O": 1.51, "Mn–O": 1.86, "Fe–O": 1.92}, "neighbours": {"Mn": "6 O (4 at 1.86 to 2.00 and 2 at 2.29 Å) [MnO₆ octahedron, uneven bonds, angles 64 to 121°]", "Fe1, Fe2, Fe3, Fe4 and Fe5": "6 O at 1.92 to 2.16 Å [FeO₆ octahedron, uneven bonds, angles 67 to 116°]", "P1, P2, P3, P4, P5 and P6": "4 O at 1.51 to 1.57 Å", "O1, O3, O5, O6, O7, O8, O9, O14, O16 and O18": "1 P at 1.51 to 1.52 Å and 1 Fe at 1.92 to 1.94 Å (P–O–Fe 135 to 142°)", "O2 and O4": "1 P at 1.53 to 1.54 Å and 1 Mn at 1.86 to 1.89 Å (P–O–Mn 132 to 134°)", "O10, O12, O13, O17, O19 and O20": "1 P at 1.57 Å and 2 Fe at 2.04 to 2.16 Å", "O11": "1 P at 1.57 Å, 1 Mn at 2.00 Å and 1 Fe at 2.14 Å", "O15": "1 P at 1.55 Å, 1 Fe at 2.01 Å (P–O–Fe 125°) and 1 Mn at 2.29 Å"}, "shortest_distances_of_other_pairs_Å": {"Mn–Fe": 3.75, "Fe–Fe": 3.8}, "lowest_mixture_of_other_formulas": [{"formula": "FePO4", "space_group": "P-1", "share_of_atoms": 0.875, "formation_energy_eV_per_atom": -2.197, "structure_is_from": "the Materials Project"}, {"formula": "MnPO4", "space_group": "P2_1/c", "share_of_atoms": 0.125, "formation_energy_eV_per_atom": -2.34, "structure_is_by_analogy": true}], "energy_above_that_mixture_meV_per_atom": 5}, "notes_on_the_results": {"notes": ["Through its 6 O, Mn shares an edge with 1 P, and corners with 4 Fe and 4 P. Through their 6 O, Fe1 to Fe3 and Fe5 each share an edge with 1 P, and corners with 4 Fe (Fe–O–Fe 130 to 131°) and 4 P. Through its 6 O, Fe4 shares an edge with 1 P, and corners with 2 Mn, 2 Fe (Fe–O–Fe 130 to 131°) and 4 P. Through its 4 O, P1 shares an edge with 1 Mn, and corners with 1 Mn and 3 Fe. Through their 4 O, P2 and P5 each share an edge with 1 Fe, and corners with 1 Mn and 3 Fe. Through their 4 O, P3, P4 and P6 each share an edge with 1 Fe, and corners with 4 Fe.", "The FePO₄ in the mixture lies 17 meV per atom below a measured form, which is in space group P3_121 (COD 1518115).", "The magnetic order is undecided, since the lowest states are too close to rank with confidence.", "Occupations of the d shells' natural orbitals, out of 1 for each spin, with U = 2.5 eV on Fe and 1.7 eV on Mn: Mn, majority 0.99 × 4, 0.42 and minority 0.23, 0.12, 0.09, 0.07, 0.06; Fe1, majority 1.00 × 2, 0.99 × 3 and minority 0.23, 0.20, 0.10 × 2, 0.09; Fe2, majority 1.00 × 2, 0.99 × 3 and minority 0.23, 0.20, 0.10 × 2, 0.09; Fe3, majority 1.00 × 2, 0.99 × 3 and minority 0.23, 0.21, 0.10 × 2, 0.09. Other sites are left out.", "The electrons with a U may settle in several states, and this is the lowest that a search found in this cell.", "Whether the band gap is direct is left open, since the calculated cell is nearly 2 copies of a smaller one, whose bands it folds together."]}, "run_times": {"relaxation_and_ground_state": ["The learned potential PET-OMat, first guess at the structure, which DFT may not use (48 atoms): 21 s on 4 vCPUs (AMD EPYC).", "r²SCAN+U single point, 62 runs (spin-polarised): from 14 s (48 atoms, 12 k-points, light settings) to 1.9 min (96 atoms, 32 k-points) on 16 vCPUs (AMD EPYC), summing to 25 min.", "r²SCAN+U search for the lowest filling of the orbitals, 2 runs (48 atoms, 6 k-points, spin-polarised, light settings): 72 s to 6.0 min each on 4 vCPUs (AMD EPYC).", "r²SCAN+U relaxation, 3 runs (spin-polarised, 6 steps): from 51 s (48 atoms, 16 k-points) to 95 s (96 atoms, 8 k-points) on 16 vCPUs (AMD EPYC), summing to 3.3 min.", "r²SCAN+U single point with band energies, 2 runs (48 atoms, 64 k-points, spin-polarised): 77 s (bands at 21 k-points) and 2.0 min (bands at 74 k-points) on 16 vCPUs (AMD EPYC).", "Together these used 8.9 vCPU-hours."]}}